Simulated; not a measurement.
{"material": "amorphous Si₅₀La₂₁B₁₉P₁₀ oxide", "nominal_atomic_percent": {"B": 6.67, "La": 7.37, "O": 64.91, "P": 3.51, "Si": 17.54}, "how_its_cells_were_made": "The learned potential PET-MAD-S 1.6 cooled 6 melts of about 102 atoms (starting temperature 4100 to 4500 K) at 110 to 120 K/ps, with its pressure corrected to DFT's, to 45% of their starting temperature, and then to 300 K in a few ps. VASP, in r²SCAN+rVV10 without spin, then relaxed each glass's atoms and volume at 0 K. Springs kept the hot anions from pairing. So fast a quench leaves more disorder than a real glass has, and the composition may really crystallise or unmix.", "cell": "Number 1 of 6. One cell's values scatter about the glass's.", "atoms_in_the_cell": {"B": 7, "La": 8, "O": 66, "P": 3, "Si": 18}, "structure": {"method": "A learned potential's quench, last relaxed in r²SCAN+rVV10 by our DFT code.", "cubic_cell_side_angstrom": 11.519, "positions_angstrom": {"B": [[1.59, 11.37, 7.17], [3.72, 9.36, 4.19], [2.64, 4.52, 3.84], [4.64, 3.87, 2.99], [4.69, 2.49, 9.48], [8.16, 6.83, 5.42], [10.19, 7.86, 8.86]], "La": [[11.1, 5.29, 4.66], [0.46, 9.0, 2.82], [10.12, 1.05, 2.12], [6.62, 9.89, 4.76], [0.12, 10.56, 10.16], [2.55, 8.46, 6.55], [8.23, 0.63, 10.59], [3.86, 10.66, 9.74]], "O": [[5.47, 4.98, 5.93], [11.42, 4.33, 9.48], [2.93, 8.49, 1.33], [1.59, 3.06, 8.14], [4.2, 2.86, 10.67], [3.98, 4.8, 3.74], [9.58, 0.12, 8.77], [4.73, 4.77, 8.28], [2.02, 0.32, 10.99], [0.51, 0.36, 8.07], [4.56, 10.4, 0.41], [10.25, 6.53, 8.93], [8.05, 9.6, 0.09], [10.72, 5.87, 0.02], [1.07, 1.72, 1.56], [4.55, 3.98, 1.61], [1.66, 6.62, 0.13], [7.48, 4.66, 1.0], [4.38, 9.36, 5.38], [0.41, 7.69, 5.57], [6.27, 2.27, 0.67], [2.36, 1.0, 6.62], [7.97, 11.5, 1.54], [2.28, 3.28, 3.28], [0.07, 6.64, 2.39], [6.82, 0.65, 4.29], [8.84, 2.44, 0.5], [8.86, 4.73, 10.21], [7.98, 6.98, 11.31], [2.36, 8.84, 10.17], [11.3, 11.29, 3.76], [10.27, 0.62, 6.14], [7.19, 9.87, 7.14], [5.35, 2.86, 3.56], [6.39, 5.22, 10.16], [1.02, 4.37, 1.24], [0.54, 8.99, 0.48], [0.95, 10.62, 6.06], [3.57, 3.47, 6.51], [10.32, 0.19, 11.5], [1.75, 5.33, 4.39], [10.61, 8.57, 7.77], [7.24, 7.7, 5.18], [8.04, 5.42, 5.28], [11.09, 3.2, 3.12], [9.74, 8.59, 9.96], [3.91, 1.83, 8.57], [7.28, 9.23, 2.5], [2.37, 10.43, 7.9], [5.04, 9.1, 8.28], [4.45, 9.78, 3.08], [7.18, 2.99, 5.44], [11.4, 4.6, 6.76], [10.14, 9.62, 5.36], [2.38, 10.94, 1.93], [6.03, 2.74, 9.18], [9.49, 7.1, 5.81], [7.3, 4.49, 7.66], [6.4, 10.88, 9.35], [7.82, 2.72, 2.87], [9.7, 9.78, 2.06], [7.25, 8.51, 9.29], [3.31, 6.06, 6.69], [2.43, 8.95, 4.15], [3.71, 1.52, 1.25], [10.47, 2.48, 7.98]], "P": [[8.25, 9.99, 1.66], [6.46, 9.63, 8.43], [4.19, 4.88, 6.8]], "Si": [[0.98, 3.19, 2.34], [10.56, 8.26, 6.15], [7.03, 4.45, 6.05], [6.22, 4.33, 8.84], [8.22, 8.38, 10.57], [6.76, 2.2, 4.05], [2.8, 2.3, 7.43], [2.29, 0.76, 0.99], [7.69, 5.41, 11.11], [0.08, 3.66, 8.01], [10.36, 5.35, 10.07], [4.68, 2.66, 0.7], [11.08, 11.0, 5.3], [7.6, 3.05, 1.29], [0.5, 5.9, 1.02], [3.69, 9.91, 1.63], [1.92, 8.22, 0.06], [10.52, 0.89, 7.73]]}}, "density": {"method": "The volume that VASP's r²SCAN+rVV10 gave after the learned potential's quench.", "known_error": "It was 4% from the measured density (root mean square) in 45 oxide glasses and dense films.", "g_per_cm3": 3.09}, "thermal_conductivity": {"method": "Calculated by the harmonic theory of Allen and Feldman, in r²SCAN+rVV10 without spin, by our plane-wave PAW DFT code. That relaxed the cell's atoms again at its volume, to 0.003 eV/Å, and found its force constants by perturbation theory, at 500 eV and Γ. They were interpolated to 4×4×4 wavevectors, with the long-ranged forces of the Born charges. A mode's diffusivity sums its couplings to the others by the heat flux, and we gave that sum's delta function a Gaussian's standard deviation of 1.4 meV, which is four spacings of the lower half of the modes. The modes have Bose–Einstein statistics, and the structure is frozen at every temperature. Anharmonicity, the long free paths of sound waves, any electrons' heat and a film's interfaces are left out.", "known_error": "It usually reads low, and it failed its check on films. For about 55 bulk oxide glasses at room temperature, it gave a median 0.8 of the measured value, and 0.65 to 1.1 for eight in ten. About a quarter of those were measured as diffusivities, which we multiplied by our own heat capacities. For 19 oxide and nitride films the median was 0.8 too, but that range was 0.5 to 1.6, and it predicted the changes between one laboratory's films no better than assuming none. In–Zn and In–Ga–Zn oxides read 0.45 to 0.75, and no oxide of Hf or Zr could be checked. Other temperatures are nearly unchecked, and the cold values can be much lower still, as Si₃N₄'s was at 100 K.", "at_300_k_w_per_m_k": 0.544, "along_x_y_and_z_at_300_k_w_per_m_k": [0.466, 0.574, 0.591], "by_temperature_w_per_m_k": {"100 K": 0.307, "150 K": 0.397, "200 K": 0.46, "250 K": 0.507, "300 K": 0.544, "400 K": 0.596, "500 K": 0.63, "600 K": 0.653}}, "dielectric_response": {"method": "Perturbation theory in r²SCAN+rVV10 by our DFT code, on a shifted 2×2×2 mesh, with the ions' part from the harmonic modes at Γ. One soft mode can dominate that part in a cell.", "known_error": "These weren't themselves checked against measurements. In 356 oxide cells both constants were a median 2% above those of a method in VASP, whose static constant erred by about 25% against measured oxides. That one was 1.6 to 1.8 times too high for five of nine films with much La or Zr, and only 0.4 to 0.6 of the four highest measured constants, those of Nb₂O₅, SrTa₂O₆, LaLuO₃ and a bismuth borate.", "electronic_dielectric_constant": 2.51, "static_dielectric_constant": 6.57, "mean_born_charges_e": {"B": 2.24, "La": 3.85, "O": -1.74, "P": 3.5, "Si": 3.2}}, "run_times": ["r²SCAN+rVV10 relaxation, perturbation theory with a field and Allen–Feldman sums in our DFT code (102 atoms): 567 s on 16 vCPUs (AMD EPYC)."]}